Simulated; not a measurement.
{"formula": "LaBS3", "space_group": "Pna2_1", "property": "Seebeck coefficient against doping and temperature", "of": {"carriers": "electrons"}, "method": {"name": "Boltzmann equation at a constant relaxation time, on HSE06's bands with spin–orbit coupling, as our own script fitted them to its levels and r²SCAN's", "program": "The DFT code and BoltzTraP2 26.3.1", "known_error": "In our only tests with gaps over 1 eV in r²SCAN, on three oxides and TiCoSb, whose gaps reach 2.2 eV, it fell short of all 14 measured coefficients, typically by a third."}, "notes": ["BoltzTraP2 interpolated the bands from 262 k-points that symmetry leaves distinct, and misses further points near the edges by about 1 meV.", "Each mass is that of one parabolic band with as many electrons and the same conductivity or Seebeck coefficient.", "The values without an axis are for grains of all orientations side by side.", "While one sign of carrier conducts, the coefficient depends on how the relaxation time changes with energy, and not on its length. The second set of values has scattering in proportion to the density of states, which in doped crystals missed measurements by more, nearly always falling short, and sometimes had the wrong sign.", "Doping only moves the Fermi level in the static crystal's bands, which is crude at 10²¹ per cm³. Phonon drag and polarons are left out, and whether the crystal can be so doped or so heated isn't calculated.", "The remaining notes are on the crystal's structure and ground state.", "The gap in r²SCAN is typically 20 to 30% too narrow, by our tests."], "caution": "Some of these results are doubtful; see the notes after them.", "values": {"net_doping_per_cm3": [1e+18, 1e+19, 1e+20, 1e+21], "seebeck_coefficient_microvolt_per_K": {"300 K": [-709, -512, -317, -134], "600 K": [-770, -572, -374, -175], "900 K": [-798, -599, -401, -201]}, "seebeck_coefficient_with_scattering_by_density_of_states_microvolt_per_K": {"300 K": [-617, -420, -236, -121], "600 K": [-750, -552, -356, -177], "900 K": [-799, -600, -403, -210]}, "seebeck_coefficient_by_axis_microvolt_per_K": {"a": {"300 K": [-686, -488, -294, -115], "600 K": [-752, -554, -355, -158], "900 K": [-783, -585, -386, -188]}, "b": {"300 K": [-722, -524, -329, -142], "600 K": [-784, -586, -387, -188], "900 K": [-816, -618, -419, -220]}, "c": {"300 K": [-726, -528, -333, -144], "600 K": [-778, -580, -381, -179], "900 K": [-799, -600, -402, -200]}}, "conductivity_over_relaxation_time_1e18_per_ohm_m_s": {"300 K": [0.012, 0.12, 1.2, 11], "600 K": [0.0098, 0.098, 0.97, 9.1], "900 K": [0.0087, 0.087, 0.86, 8.2]}, "conductivity_over_relaxation_time_by_axis_1e18_per_ohm_m_s": {"a": {"300 K": [0.014, 0.14, 1.4, 11], "600 K": [0.0098, 0.098, 0.97, 8.5], "900 K": [0.008, 0.08, 0.79, 7.3]}, "b": {"300 K": [0.0068, 0.068, 0.67, 6.4], "600 K": [0.0061, 0.061, 0.61, 5.9], "900 K": [0.0058, 0.058, 0.58, 5.7]}, "c": {"300 K": [0.015, 0.15, 1.5, 14], "600 K": [0.014, 0.14, 1.3, 13], "900 K": [0.012, 0.12, 1.2, 12]}}, "fermi_level_above_the_conduction_band_bottom_eV": {"300 K": [-0.14, -0.08, -0.02, 0.06], "600 K": [-0.35, -0.23, -0.11, 0.03], "900 K": [-0.57, -0.39, -0.21, -0.01]}, "conductivity_mass_in_electron_masses": {"300 K": [2.3, 2.3, 2.4, 2.7], "600 K": [2.9, 2.9, 2.9, 3.1], "900 K": [3.3, 3.3, 3.3, 3.4]}, "seebeck_mass_in_electron_masses": {"300 K": [5.3, 5.3, 5.4, 5.2], "600 K": [4.3, 4.3, 4.2, 3.8], "900 K": [3.5, 3.5, 3.5, 3.2]}, "highest_power_factor_over_relaxation_time_1e10_W_per_m_K2_s": {"300 K": 20, "600 K": 28, "900 K": 33}, "doping_at_that_power_factor_per_cm3": {"300 K": 7e+20, "600 K": 9e+20, "900 K": 1e+21}, "seebeck_coefficient_at_that_power_factor_microvolt_per_K": {"300 K": -168, "600 K": -185, "900 K": -201}, "gap_of_these_bands_eV": 3.45}, "structure": {"cell": {"a": 7.805, "b": 6.04, "c": 9.033}, "sites": [["La", "4a", 0.1138, 0.0738, 0], ["B", "4a", 0.1479, 0.5939, 0.1719], ["S", "4a", 0.0052, 0.5896, 0.0149], ["S", "4a", 0.1719, 0.8347, 0.2917], ["S", "4a", 0.2034, 0.8659, 0.7037]], "relaxed_in": "r²SCAN", "starting_structure": "a guess, made by putting other elements into another crystal's structure, and relaxing or resizing it with learned potentials"}, "ground_state": {"method": "r²SCAN", "program": "dft", "energy_above_hull_meV_per_atom": 0, "magnetic_order": "none"}, "notes_on_the_results": {"notes": ["The bands are r²SCAN's, corrected by a fit to HSE06's own levels at 48 k-points. Near the edges the fit misses a point that is left out of it by about 8 meV, on average.", "The bands have a gap of 3.45 eV, against a gap of 2.77 eV in r²SCAN with spin–orbit coupling. HSE06 places f bands only roughly, so these results would be unreliable if the narrow f bands of La lay near a band edge, which this calculation doesn't tell.", "Within 0.3 eV of their bottom, the conduction bands have minima at a point near k = (0.27, 0.17, 0) (4 valleys, in one spin–orbit branch), at a point near k = (0.27, 0.17, 0) (4 valleys, in one spin–orbit branch, 0.03 eV higher), at the zone-boundary point k = (0, 0.5, 0.5) (one valley, shared by 2 bands, 0.03 eV higher), at a point near k = (0.33, 0.5, 0) (2 valleys, in one spin–orbit branch, 0.18 eV higher) and further off at other points. Here k is in the reciprocal axes of the conventional cell. Near the conduction band's bottom the fit misses one of HSE06's own levels by 25 meV, so a valley there may be only the fit's, and the electrons' masses and coefficients may be well off. Valleys with a barrier of under 15 meV between them count as one. Where the coupling parts the spins, a valley that is named for a point may lie beside it.", "The highest power factor is sought among the dopings of 10¹⁷ to 10²¹ per cm³ that give the coefficient the carriers' own sign, and leave the Fermi level within 0.5 eV of the gap. At 900 K it is still rising at one of those limits."]}, "run_times": {"this_property": ["r²SCAN+SOC single point with band energies, 7 runs (20 atoms, 24 k-points): from 22 s (bands at 8 k-points) to 79 s (bands at 75 k-points) on 16 vCPUs (AMD EPYC), summing to 5.9 min.", "Gaussian-process model of a hybrid's correction to the bands, 4 runs: 2 to 4 s each on 4 vCPUs (AMD EPYC), summing to 10 s.", "HSE06+SOC single point with band energies, 3 runs (20 atoms, 12 k-points, light settings): from 2.4 min (bands at 12 k-points) to 3.6 min (bands at 18 k-points) on 32 vCPUs (AMD EPYC), summing to 8.8 min.", "BoltzTraP2, band interpolation and Boltzmann transport (20 atoms, 58 bands, 262 irreducible k-points): 7 s on 4 vCPUs (AMD EPYC).", "BoltzTraP2, band interpolation and search for valleys (20 atoms, 58 bands, 262 irreducible k-points): 3 s on 4 vCPUs (AMD EPYC).", "Together these used 6.3 vCPU-hours."]}}